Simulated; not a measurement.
{"formula": "Sr5Sn2Sb6", "space_group": "Pbam", "property": "electric field gradients and quadrupole couplings", "method": {"name": "r²SCAN+rVV10", "program": "dft", "known_error": "In our tests on 74 crystals, 83 quadrupole couplings of various elements lay typically 10% from the measured ones, and within 25% four times in five, though small ones can be far off."}, "notes": ["The gradients are for atoms at rest. Vzz is the tensor's principal value of largest size. A coupling is the size of eQVzz/h, for the isotope's tabulated quadrupole moment Q (Stone, IAEA, INDC(NDS)-0833, 2021). A site's number counts its element's sites in the structure's order.", "Spin–orbit coupling is left out, which can move the gradients at and beside Sn and Sb. In our tests it moved some heavy elements' by next to nothing, and Bi's in Bi₂Se₃ by over half.", "The remaining notes are on the crystal's structure and ground state.", "The ground state's band edges weren't searched for again with spin–orbit coupling, so its gap with that may be too wide. The ground state's two gaps alone don't show whether spin–orbit coupling has inverted the bands."], "caution": "Some of these results are doubtful; see the notes after them.", "values": {"sites": {"Sr1": {"Vzz_1e21_V_per_m2": -1.92, "asymmetry": 0.99, "isotope": "87Sr", "quadrupole_coupling_size_MHz": 14.2, "highest_NQR_line_MHz": 2.16}, "Sr2": {"Vzz_1e21_V_per_m2": -1.77, "asymmetry": 0.46, "isotope": "87Sr", "quadrupole_coupling_size_MHz": 13.0, "highest_NQR_line_MHz": 2.14}, "Sr3": {"Vzz_1e21_V_per_m2": 2.68, "asymmetry": 0.57, "isotope": "87Sr", "quadrupole_coupling_size_MHz": 19.8, "highest_NQR_line_MHz": 3.21}, "Sn": {"Vzz_1e21_V_per_m2": -3.12, "asymmetry": 0.47}, "Sb1": {"Vzz_1e21_V_per_m2": -39.2, "asymmetry": 0.57, "Vzz_axis": "at 89° to its shortest bond (to Sn)", "isotope": "121Sb", "quadrupole_coupling_size_MHz": 515, "highest_NQR_line_MHz": 146}, "Sb2": {"Vzz_1e21_V_per_m2": 39.6, "asymmetry": 0.2, "Vzz_axis": "towards a neighbouring Sn", "isotope": "121Sb", "quadrupole_coupling_size_MHz": 520, "highest_NQR_line_MHz": 155}, "Sb3": {"Vzz_1e21_V_per_m2": 36.5, "asymmetry": 0.1, "Vzz_axis": "towards a neighbouring Sn", "isotope": "121Sb", "quadrupole_coupling_size_MHz": 479, "highest_NQR_line_MHz": 143}}}, "structure": {"cell": {"a": 13.239, "b": 14.817, "c": 4.546}, "sites": [["Sr", "2a", 0, 0, 0], ["Sr", "4g", 0.1261, 0.2441, 0], ["Sr", "4g", 0.1335, 0.5657, 0], ["Sn", "4h", 0.2122, 0.8924, 0.5], ["Sb", "4g", 0.1254, 0.7992, 0], ["Sb", "4h", 0.0733, 0.4002, 0.5], ["Sb", "4h", 0.1689, 0.0802, 0.5]], "relaxed_in": "r²SCAN+rVV10", "starting_structure": "a guess, made by putting other elements into another crystal's structure, and relaxing or resizing it with learned potentials"}, "ground_state": {"method": "r²SCAN+rVV10", "program": "dft", "energy_above_hull_meV_per_atom": 0, "magnetic_order": "none"}, "notes_on_the_results": {"notes": ["By Löwdin's projections, Sb1's p orbital along the axis of Vzz holds 1.50 electrons, and the two across it 1.07 each on average; Sb2's p orbital along the axis of Vzz holds 0.98 electrons, and the two across it 1.41 each on average; Sb3's p orbital along the axis of Vzz holds 1.02 electrons, and the two across it 1.43 each on average. These counts move charge from anions to cations, so they compare only between sites with like neighbours, and to about 0.03 electron. In our tests such counts followed large changes of a gradient, but not always those of about 10%.", "Where the asymmetry is near 1, Vzz's sign and axis say little.", "The remaining notes are on the crystal's structure and ground state.", "In r²SCAN+rVV10, a gap as narrow as this crystal's is often half the real one, or less."]}, "run_times": {"this_property": ["r²SCAN+rVV10 single point with electric field gradients (26 atoms, 60 k-points): 33 s on 16 vCPUs (Intel Xeon).", "r²SCAN+rVV10 single point (26 atoms, 60 k-points): 56 s on 16 vCPUs (Intel Xeon).", "Together these used 24 vCPU-minutes."]}}